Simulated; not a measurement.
{"formula": "BaPdZnSn2", "space_group": "P4/nmm", "property": "optical response and colour of a metal", "method": {"name": "r²SCAN", "program": "dft", "known_error": "In our tests on 21 metals, its reflectance near 633 nm missed the measured one by 4 percentage points in the median, but by 19 to 28 in copper, TiN and AuAl₂, and in an earlier test by 38 in VN."}, "notes": ["The spectrum is that of independent particles, without local fields or spin–orbit coupling. The free electrons' damping isn't calculated, but taken as 0.1 eV. The transitions between bands are smeared by 0.1 eV, and their lifetimes, which would smooth peaks and dips, are left out.", "A reflectance is a flat surface's at normal incidence, and the colour is that of its mirror reflection in daylight. They and ε are means over polarisations. The film is free-standing and has that mean ε, and the sunlight is AM1.5G. The sphere is far smaller than the wavelength, and a value for a range is a mean over photon energy. The dip is the lowest clear local minimum from 390 to 750 nm, and its place is only rough.", "The lowest plasmon is taken as the first energy at which ε₁ rises through zero with an ε₂ under 2, or under 5 if that zero is sharp. The strongest peak of energy loss can lie far higher. Over 8 eV ε₁ often grazes zero, so the plasmon can be many eV wide, and another zero could have counted. Its energy hasn't been tested against measurement."], "values": {"unscreened_plasma_energy_of_free_electrons_eV": 4.73, "least_unscreened_plasma_energy_over_polarisations_eV": 3.26, "polarisation_of_plasmon_and_onset": "across c", "lowest_plasmon_eV": 11.3, "interband_onset_eV": null, "reflectance_percent": {"450 nm": 44, "550 nm": 44, "633 nm": 52, "650 nm": 55}, "permittivity_at_633_nm": {"ε1": -4.9, "ε2": 11}, "dip_in_reflectance": {"wavelength_nm": 470, "reflectance_percent": 42}, "interband_ε2": {"0.5 eV": 54, "0.75 eV": 37, "1 eV": 29, "1.25 eV": 19, "1.5 eV": 15, "2 eV": 10, "3 eV": 11, "5 eV": 6.3}, "plasmonic_quality_−ε1/ε2_at_633_nm": 0.43, "colour_CIELAB": {"L*": 73, "a*": 5, "b*": 1, "C*": 5}, "sunlight_absorbed_by_an_opaque_piece_percent": 41, "daylight_through_a_10_nm_film_percent": 39, "width_of_hyperbolic_range_eV": 0.0, "absorption_of_a_small_sphere_in_water_um2_per_um3": {"400 to 700 nm": 21, "700 to 1350 nm": 7.0}, "mean_interband_ε2_from_800_to_2500_nm": 29}, "structure": {"origin_choice": 2, "cell": {"a": 4.718, "c": 11.216}, "sites": [["Ba", "2c", 0.25, 0.25, 0.2463], ["Pd", "2c", 0.25, 0.25, 0.6224], ["Zn", "2a", 0.75, 0.25, 0], ["Sn", "2b", 0.75, 0.25, 0.5], ["Sn", "2c", 0.25, 0.25, 0.8646]], "relaxed_in": "r²SCAN", "starting_structure": "a calculated one from the Open Quantum Materials Database"}, "ground_state": {"method": "r²SCAN", "program": "dft", "energy_above_hull_meV_per_atom": 31, "magnetic_order": "none"}, "notes_on_the_results": {"notes": ["The free electrons' plasma energy is 4.73 eV (5.3 across c and 3.3 along c). The plasmon is given for light polarised across c, where the crystal conducts best. With the transitions between bands, the lowest plasmon lies at 11.30 eV, where that polarisation's ε₁ rises through zero and ε₂, with the free electrons' part, is 0.79.", "For light polarised across c, the ε₂ of the transitions between bands is already over 1 at 0.3 eV, the lowest energy that is looked at, so no onset is given. A clear window, in which it stays under 1 just above the plasmon, is looked for only where the plasmon lies under 5 eV.", "At 633 nm, by axis, ε is −6.8 + 14i across c and −0.97 + 5.8i along c. Depending on the polarisation, it reflects 60% across c and 37% along c, a contrast of 22 points by the unrounded values.", "The absorption of a small sphere of it in water has no strong, clear peak between 0.5 and 5 eV, but rises to 84 μm² per μm³ by 5 eV. The sphere's plasmon needs ε₁ near −3.5 and a small ε₂.", "From 2.00 eV to 3.57 eV, ε₁ is negative for one polarisation and positive for another, and that is the widest of several such stretches. But to count as hyperbolic it has to be larger in size than ε₂ in both, and no such range is 0.05 eV wide. Within that stretch it comes nearest at 2.16 eV, where ε is −3.7 + 11i across c and 2.5 + 7.5i along c."]}, "run_times": {"this_property": ["r²SCAN single point with independent-particle optics (10 atoms, 256 k-points, 128-point k-mesh for the optics, 160 bands, k·p interpolation between the k-points): 2.2 min on 4 vCPUs (AMD EPYC)."]}}